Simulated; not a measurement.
{"material": "amorphous Al₉₄Hf₆ oxide", "family": "amorphous high-κ oxides", "design": {"base": "Al", "second": "Hf", "second_percent": 6, "third": null, "third_percent": 0, "fourth": null, "fourth_percent": 0, "nitrogen": 0}, "nominal_atomic_percent": {"Al": 37.15, "Hf": 2.37, "O": 60.47}, "method": "One cell of this glass, which learned potentials quenched from the melt and DFT then relaxed. One cell's values scatter about the glass's. Springs kept the hot anions from pairing. So fast a quench leaves more disorder than a real glass has, and the composition may really crystallise or unmix. VASP then calculated the cells in r²SCAN+rVV10 at one k-point, without spin. A cell counts as relaxed if no force is over 0.15 eV/Å. A learned potential proposes how the ions follow a strain or a field, and directions in which it slides are pinned. That can leave one cell's modulus a fifth too high. The moduli are Voigt's averages, an upper bound. Neighbours are counted within 1.32 times the cation's usual distance to its three nearest anions, and their means are over the cations. The mean bond length averages each kind of bond's median. The formation energy is from the elements' crystals and molecules, whose runs had their own cutoff and k-meshes, with no correction. The electrons' responses are plain r²SCAN's. The spectrum is of independent electrons on a finer mesh, with the empty bands raised by HSE06's shift. Tauc's line is fitted where α is 30,000 to 200,000 per cm, and no gap is given where it ends well below the cells' lowest transitions. The index is at 633 nm, from ε∞ in a finite field, with that spectrum's dispersion.", "check_against_measurements": {"summary": "Against measurements on dense films and bulk glasses of oxides and oxynitrides, this method's mean error, and its root-mean-square error in a change, were: density 1% low and 5% (45 cases); Young's modulus 18% low and 21% (29 cases); index 1% high and 3% (34 cases); dielectric constant κ 3% low and 37% (76 cases); Tauc gap 13% low and 23% (31 cases, and 1 with no value). Over amorphous materials of all sorts, they were 1% high and 2% for 50 bond lengths, and 1% high and 13% for 53 coordination numbers. No formation energy or thermal conductivity was compared.", "properties": {"density": {"bar": "met", "least_change_taken_as_resolved": "12%"}, "Young's modulus": {"bar": "missed, with an error in a change of 21% (23% among films), against a bar of 11% and 64% for predicting no change", "least_change_taken_as_resolved": "26%"}, "refractive index": {"bar": "missed, with an error in a change of 4.1% among films, against a bar of 3.5% and 19% for predicting no change", "least_change_taken_as_resolved": "7%"}, "dielectric constant κ": {"bar": "missed, with an error in a change of 37% (45% among films), against a bar of 15% and 90% for predicting no change", "least_change_taken_as_resolved": "57%"}, "Tauc gap": {"bar": "missed, with an error in a change of 23%, against a bar of 9% and 39% for predicting no change", "least_change_taken_as_resolved": "26%"}, "mean bond length": {"bar": "missed, with an error in a change of 2.7% among films, against a bar of 2% and 22% for predicting no change", "least_change_taken_as_resolved": "4%"}, "mean coordination number": {"bar": "missed, with an error in a change of 13% (15% among films), against a bar of 10% and 69% for predicting no change", "least_change_taken_as_resolved": "17%"}}}, "atoms_in_the_cell": {"Al": 38, "Hf": 2, "O": 61}, "density_g_per_cm3": 3.705, "youngs_modulus_gpa": 188.721, "mean_coordination": 4.925, "mean_bond_length_angstrom": 1.845, "formation_energy_ev_per_atom": -3.268, "static_dielectric_constant": 9.637, "refractive_index": 1.713, "tauc_gap_ev": 5.846, "bulk_modulus_gpa": 145.268, "shear_modulus_gpa": 73.519, "electronic_dielectric_constant": 2.891, "hse06_gap_between_levels_at_gamma_ev": 5.622, "failures": [], "structure_from_the_learned_potential": {"cubic_cell_side_angstrom": 10.195, "positions_angstrom": {"Al": [[6.047, 2.604, 2.779], [4.057, 3.441, 8.229], [9.346, 7.046, 6.062], [1.663, 2.303, 8.791], [3.209, 0.173, 6.454], [9.499, 3.685, 6.538], [8.455, 2.707, 4.031], [7.997, 2.972, 0.92], [1.125, 8.768, 5.289], [2.411, 2.986, 5.81], [3.145, 7.201, 1.337], [6.671, 0.238, 0.466], [6.978, 7.855, 4.662], [0.75, 6.622, 3.047], [0.111, 8.042, 0.542], [0.452, 1.198, 4.149], [6.571, 4.108, 8.245], [7.406, 7.51, 0.427], [0.263, 1.0, 0.519], [3.518, 1.507, 3.931], [1.424, 5.095, 7.229], [2.047, 7.235, 8.699], [6.698, 4.885, 5.034], [4.749, 8.611, 8.957], [5.985, 0.324, 4.622], [4.098, 6.06, 6.579], [0.403, 9.722, 7.988], [5.756, 0.894, 7.512], [8.588, 0.006, 5.976], [5.549, 4.824, 0.568], [6.543, 6.833, 7.689], [4.121, 10.159, 1.794], [9.022, 9.131, 2.735], [0.476, 3.747, 1.946], [8.269, 5.616, 2.537], [8.309, 1.641, 8.597], [2.947, 2.806, 1.182], [3.864, 7.889, 4.052]], "Hf": [[9.423, 5.224, 9.175], [3.847, 4.892, 3.243]], "O": [[0.399, 7.15, 4.779], [2.719, 1.99, 7.284], [4.394, 9.981, 7.81], [3.749, 8.555, 2.325], [3.374, 7.742, 9.755], [9.978, 2.343, 2.978], [6.847, 3.705, 10.038], [9.717, 8.754, 6.433], [1.662, 9.679, 6.827], [9.343, 1.57, 5.302], [8.274, 4.013, 5.245], [1.073, 0.703, 9.183], [9.295, 7.412, 2.404], [3.206, 4.413, 6.942], [8.012, 9.277, 4.264], [8.204, 3.223, 7.798], [1.139, 2.493, 0.722], [7.771, 3.725, 2.574], [5.679, 4.092, 3.873], [7.57, 7.367, 6.29], [9.396, 4.187, 0.668], [6.432, 7.958, 9.221], [2.885, 1.231, 2.133], [1.235, 5.703, 9.027], [5.964, 5.18, 6.64], [6.984, 6.002, 1.259], [4.866, 7.379, 7.474], [4.947, 4.803, 9.036], [2.346, 6.7, 7.016], [0.301, 9.684, 3.876], [4.349, 5.9, 1.459], [5.017, 0.864, 3.079], [6.87, 1.653, 1.468], [4.714, 3.402, 1.675], [2.876, 8.971, 4.97], [7.539, 9.084, 1.324], [4.974, 9.889, 0.302], [9.188, 0.529, 7.64], [7.384, 6.253, 4.015], [0.752, 8.374, 9.068], [1.991, 1.383, 4.881], [9.773, 5.608, 7.016], [3.158, 2.848, 9.608], [10.099, 9.672, 1.293], [7.553, 5.644, 8.505], [6.846, 0.236, 6.264], [6.988, 1.755, 4.095], [1.368, 7.128, 1.308], [5.52, 2.649, 7.663], [0.944, 3.943, 5.764], [10.01, 5.111, 2.928], [5.501, 8.711, 4.402], [9.029, 7.057, 10.022], [2.58, 6.587, 3.306], [3.394, 3.243, 4.365], [8.923, 1.692, 0.029], [2.218, 4.124, 2.156], [6.84, 0.739, 8.945], [4.472, 0.963, 5.458], [0.501, 3.506, 8.136], [4.42, 6.296, 4.826]]}}, "structure_relaxed_by_dft": {"cubic_cell_side_angstrom": 10.186, "positions_angstrom": {"Al": [[6.041, 2.596, 2.778], [4.047, 3.431, 8.211], [9.334, 7.042, 6.058], [1.659, 2.306, 8.797], [3.204, 0.17, 6.447], [9.489, 3.69, 6.527], [8.447, 2.702, 4.028], [7.987, 2.964, 0.923], [1.129, 8.76, 5.293], [2.411, 2.991, 5.806], [3.153, 7.192, 1.316], [6.665, 0.234, 0.456], [6.968, 7.845, 4.654], [0.757, 6.61, 3.055], [0.106, 8.02, 0.558], [0.456, 1.195, 4.139], [6.561, 4.112, 8.233], [7.4, 7.496, 0.422], [0.264, 0.996, 0.52], [3.511, 1.498, 3.933], [1.417, 5.096, 7.224], [2.033, 7.236, 8.684], [6.689, 4.884, 5.033], [4.744, 8.607, 8.946], [5.98, 0.322, 4.615], [4.09, 6.061, 6.571], [0.394, 9.708, 7.983], [5.742, 0.896, 7.493], [8.581, 0.002, 5.969], [5.543, 4.816, 0.563], [6.532, 6.835, 7.677], [4.114, 10.144, 1.796], [9.015, 9.121, 2.734], [0.481, 3.743, 1.94], [8.266, 5.606, 2.531], [8.299, 1.647, 8.588], [2.95, 2.803, 1.179], [3.861, 7.879, 4.052]], "Hf": [[9.4, 5.203, 9.159], [3.85, 4.888, 3.241]], "O": [[0.397, 7.144, 4.777], [2.724, 2.002, 7.285], [4.387, 9.973, 7.805], [3.747, 8.535, 2.324], [3.366, 7.74, 9.738], [9.963, 2.335, 2.966], [6.847, 3.704, 10.025], [9.708, 8.748, 6.428], [1.66, 9.668, 6.829], [9.334, 1.566, 5.291], [8.262, 4.007, 5.239], [1.07, 0.701, 9.172], [9.301, 7.405, 2.39], [3.204, 4.421, 6.93], [8.011, 9.261, 4.258], [8.207, 3.236, 7.798], [1.143, 2.491, 0.713], [7.76, 3.716, 2.572], [5.673, 4.084, 3.873], [7.561, 7.37, 6.284], [9.388, 4.177, 0.672], [6.427, 7.953, 9.209], [2.881, 1.228, 2.133], [1.223, 5.706, 9.015], [5.963, 5.178, 6.638], [6.976, 5.994, 1.263], [4.856, 7.378, 7.467], [4.94, 4.797, 9.021], [2.336, 6.704, 6.999], [0.305, 9.671, 3.872], [4.345, 5.893, 1.449], [5.009, 0.858, 3.08], [6.853, 1.647, 1.459], [4.714, 3.401, 1.674], [2.879, 8.975, 4.966], [7.535, 9.073, 1.312], [4.967, 9.874, 0.302], [9.175, 0.533, 7.632], [7.384, 6.244, 4.012], [0.738, 8.366, 9.071], [1.987, 1.384, 4.89], [9.756, 5.606, 7.011], [3.165, 2.846, 9.603], [10.089, 9.662, 1.293], [7.538, 5.651, 8.5], [6.837, 0.231, 6.255], [6.987, 1.743, 4.088], [1.381, 7.124, 1.322], [5.518, 2.65, 7.648], [0.941, 3.946, 5.76], [10.004, 5.101, 2.926], [5.496, 8.707, 4.387], [9.021, 7.037, 10.019], [2.578, 6.563, 3.338], [3.388, 3.239, 4.356], [8.912, 1.685, 0.032], [2.22, 4.122, 2.149], [6.828, 0.741, 8.93], [4.471, 0.963, 5.459], [0.503, 3.509, 8.131], [4.441, 6.294, 4.822]]}}, "run_times": ["melt and quench on the learned potential PET-MAD-S 1.6 (with VASP's single points, to correct its pressure), 6 runs (99 to 101 atoms): 2,658 to 8,806 s each on 4 vCPUs (AMD EPYC, Intel Xeon).", "r²SCAN+rVV10 relaxation in VASP, 6 runs (99 to 101 atoms): 248 to 369 s each on 16 vCPUs (AMD EPYC, Intel Xeon).", "r²SCAN response to a field in VASP, 4 runs (99 to 101 atoms): 515 to 837 s each on 16 vCPUs (AMD EPYC, Intel Xeon).", "r²SCAN+rVV10 force constants in VASP, 4 runs (99 to 101 atoms): 408 to 792 s each on 16 vCPUs (AMD EPYC).", "r²SCAN+rVV10 elastic constants in VASP, 6 runs (99 to 101 atoms): 553 to 937 s each on 16 vCPUs (AMD EPYC, Intel Xeon).", "HSE06 levels in VASP, 4 runs (99 to 101 atoms): 108 to 135 s each on 16 vCPUs (AMD EPYC).", "r²SCAN optical spectrum in VASP, 4 runs (99 to 101 atoms): 299 to 476 s each on 16 vCPUs (AMD EPYC, Intel Xeon)."]}